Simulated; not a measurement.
{"formula": "Fr3PuF7", "space_group": "Cm", "property": "effective masses", "method": {"name": "r²SCAN without spin–orbit coupling or phonons, as the bare bands' conductivity masses, averaged over each edge's carriers at 300 K", "program": "The DFT code and BoltzTraP2 26.3.1"}, "notes": ["A carrier's mass is the harmonic mean over directions.", "The distance to the next band is the least at one k-point, among the states within 0.1 eV of the edge.", "A density-of-states mass is that of one band with both spins which would hold as many carriers.", "The moments are held in their order, which a real crystal may have lost at 300 K. Another order, even of nearly the same energy, can halve or double a heavy mass.", "Values are capped at 50 mₑ. A heavier mass is only rough, and the interpolation's noise can make it far too light.", "In reality an actinide's 5f bands are much changed by spin–orbit coupling and by correlation, which are left out, so the figures for any edge that is made of them are only a rough guide.", "Coordinates of k are in the reciprocal axes of the conventional cell.", "The remaining notes are on the crystal's structure and ground state.", "Nearly all the compounds of Fr from which the hull is built are copies of like elements' compounds, so a missing competing phase is likelier than usual.", "A partly filled 5f shell has several states in r²SCAN, and a calculation can end in one that is up to 0.1 eV per atom above the lowest, with another gap and another ranking of the magnetic orders.", "r²SCAN puts the filled 5f levels of plutonium too high and the empty ones too low, so the real gap may be much wider than r²SCAN's, as it was by 1.5 to 2 eV in our tests of three dioxides.", "r²SCAN can choose the wrong magnetic order, or give one to a crystal that really has none."], "caution": "Some of these results are doubtful; see the notes after them.", "values": {"electron_mass_mₑ": "over 50", "electron_masses_by_direction_mₑ": {"at 2° from a": "over 50", "at 2° from the normal to the ab plane": "over 50", "along b": "over 50"}, "electron_density_of_states_mass_mₑ": 23, "effective_density_of_conduction_states_at_300_K_per_cm3": 2.7e+21, "conduction_bottom_at": "near k = (0.54, 0, 0.03)", "distance_to_the_next_conduction_band_of_its_spin_eV": 0.14, "distance_to_the_conduction_bottom_of_the_other_spin_eV": 0.9, "hole_mass_mₑ": 31, "hole_masses_by_direction_mₑ": {"along a": 11, "along b": "over 50", "normal to the ab plane": "over 50"}, "hole_density_of_states_mass_mₑ": 17, "effective_density_of_valence_states_at_300_K_per_cm3": 1.7e+21, "valence_top_at": "zone-boundary point k = (0, 1, 0)", "distance_to_the_next_valence_band_of_its_spin_eV": 0.01, "distance_to_the_valence_top_of_the_other_spin_eV": 1.71}, "structure": {"cell": {"a": 10.289, "b": 9.254, "c": 7.644, "beta": 131.64}, "sites": [["Fr", "2a", 0, 0, 0], ["Fr", "4b", 0.016, 0.2674, 0.5593], ["Pu", "2a", 0.5508, 0, 0.1013], ["F", "2a", 0.3643, 0, 0.1581], ["F", "2a", 0.6996, 0, 0.9851], ["F", "2a", 0.8305, 0, 0.4536], ["F", "4b", 0.1175, 0.283, 0.268], ["F", "4b", 0.386, 0.1564, 0.815]], "relaxed_in": "r²SCAN", "starting_structure": "a guess, made by putting other elements into another crystal's structure, with its cell estimated from like compounds, by learned potentials and a fit to DFT's volumes"}, "ground_state": {"method": "r²SCAN", "program": "dft", "energy_above_hull_meV_per_atom": 0, "magnetic_order": "ferromagnetic", "kind_of_order_is_decided_in_this_method": false}, "notes_on_the_results": {"notes": ["The conduction band comes within 0.02 eV of its bottom at the zone-boundary point k = (0, 1, 0) too.", "Electrons, whose edge lies at a point near k = (0.54, 0, 0.03): 350 mₑ at 2° from a, 1200 at 2° from the normal to the ab plane and 6200 along b, with a harmonic mean of 770. Their band comes within 0.02 eV of that edge at the zone-boundary point k = (0, 1, 0), where the gap counts as direct. Their density-of-states mass, that of one band with both spins which would hold as many carriers as all their valleys do, is 22.5 mₑ. At the edge's own wavevector, the next band of its spin lies 0.15 eV higher. Among the states within 0.1 eV of the edge, that vertical distance falls to about 0.14 eV. The other spin's edge lies about 0.90 eV higher.", "Holes, whose edge lies at the zone-boundary point k = (0, 1, 0): 11.1 mₑ along a, 210 along b and 340 normal to the ab plane, with a harmonic mean of 30.8. Their density-of-states mass, that of one band with both spins which would hold as many carriers as all their valleys do, is 16.9 mₑ. At the edge's own wavevector, the next band of its spin lies 0.05 eV lower. Among the states within 0.1 eV of the edge, that vertical distance falls to about 0.01 eV. The other spin's edge lies about 1.71 eV lower.", "HSE06 puts the conduction bottom at zone-boundary point k = (0.5, 0.5, 0), so the electrons' masses may differ from these.", "HSE06 puts the valence top at Γ, so the holes' masses may differ from these.", "The gap of these bands, 1.75 eV, is well under HSE06's, 3.93, so their edges may be other states than the real ones, or have other shapes.", "The remaining notes are on the crystal's structure and ground state.", "The ground state's moments on plutonium are the spins alone, without the orbital moments that spin–orbit coupling brings. The real moments on plutonium, and their order, may be quite different, or they may vanish.", "The magnetic order is undecided, since the lowest states are too close to rank with confidence."], "on_the_method": {"known_error": "We have no test on magnets or on bands as narrow as its electrons' and holes', whose masses depend strongly on the functional, and whose real carriers often hop as small polarons."}}, "run_times": {"this_property": ["r²SCAN single point with band energies, 5 runs (11 atoms, 144 k-points, spin-polarised): from 70 s (bands at 1 k-point) to 3.8 min (bands at 320 k-points) on 16 vCPUs (Intel Xeon), summing to 12 min.", "BoltzTraP2, band interpolation and Boltzmann transport (11 atoms, 7 bands, 186 irreducible k-points): 4 s on 4 vCPUs (Intel Xeon).", "Together these used 3.3 vCPU-hours."]}}